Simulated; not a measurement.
{"formula": "Na4GeO4", "space_group": "P-1", "property": "point defect", "of": {"defect": "Ni on Ge's site"}, "method": {"name": "HSE06 supercell at one k-point, with the atoms held where r²SCAN left them after a search in PBEsol, and corrected for its size", "program": "VASP 6.6.1, with our DFT code for the band gap and the permittivities, and pydefect 0.10.1 for the correction", "known_error": "Twelve levels of V to Ni in five semiconductors, none an oxide or halide, lay 0.2 eV too near the valence band on average and up to 0.75."}, "notes": ["Charges from +2 to −4 were calculated, in a supercell of 72 atoms whose images lie 10.6 Å apart. There, at one mean-value k-point, away from Γ, VASP relaxed 35 defect structures with PBEsol, and then, with r²SCAN, the best at each charge that the defect held. A relaxation stops, often at its first step in the second functional, once it is predicted to gain under 4 meV more in the first or 8 meV in the second, and that gain is counted. One that runs out of steps may have up to 50 meV left. The size correction (after Kumagai and Oba) uses a static permittivity of 5.8 to 7.2 by axis.", "Where Ni has a partly filled d or f shell, its levels are less sure, since its structures and spins are r²SCAN's, and a hybrid too can misplace such a shell.", "Only the nearest neighbours are listed, so longer bonds may be left out.", "The remaining notes are on the crystal's structure and ground state.", "The gap in r²SCAN is typically 20 to 30% too narrow, by our tests."], "caution": "Some of these results are doubtful; see the notes after them.", "values": {"host_band_gap_eV": 4.66, "stable_charges": [1, 0, -1], "transition_levels": [{"charges": "+1/0", "above_valence_band_eV": 0.61, "below_conduction_band_eV": 4.04}, {"charges": "0/-1", "above_valence_band_eV": 2.19, "below_conduction_band_eV": 2.47}]}, "structure": {"cell": {"a": 5.664, "b": 5.673, "c": 8.563, "alpha": 81.3, "beta": 71.41, "gamma": 68.08}, "sites": [["Na", "2i", 0.0197, 0.2661, 0.4353], ["Na", "2i", 0.1065, 0.7288, 0.1792], ["Na", "2i", 0.2593, 0.2432, 0.013], ["Na", "2i", 0.4483, 0.2399, 0.6038], ["Ge", "2i", 0.343, 0.721, 0.755], ["O", "2i", 0.1401, 0.5305, 0.8047], ["O", "2i", 0.2042, 0.9741, 0.6239], ["O", "2i", 0.3373, 0.4702, 0.3613], ["O", "2i", 0.3518, 0.846, 0.9273]], "relaxed_in": "r²SCAN", "starting_structure": "a calculated one from the Materials Project"}, "ground_state": {"method": "r²SCAN", "program": "our DFT code", "energy_above_hull_meV_per_atom": 0, "magnetic_order": "none"}, "notes_on_the_results": {"notes": ["VASP then ran HSE06 on four of the defect's structures and on the perfect cell, with the atoms held. Those are the states that were stable in r²SCAN or might become so, and the hybrid hasn't tested any other charge. The valence-band top is the perfect cell's highest level, moved by r²SCAN's step from its k-point to the true top, and the gap of 4.7 eV is HSE06's by our DFT code.", "As the Fermi level rises through the gap, the defect's charge goes from +1 to 0, then −1. (+1/0) lies 0.61 eV above the valence-band top and 4.04 eV below the conduction-band bottom. (0/−1) lies 2.19 eV above the valence-band top and 2.47 eV below the conduction-band bottom.", "Counting from the valence-band top, the study from r²SCAN's energies, in the same gap, has (+1/0) at 1.14 eV; (0/−1) at 2.67 eV.", "At a charge of −1, with three unpaired electrons and 70% of the atoms' spin on one Ni, it has 4 O at 1.82 to 1.88 Å, where Ge had 4 O at 1.75 to 1.78 Å. At a charge of 0, with four unpaired electrons and 55% of the atoms' spin on one Ni, it has 4 O at 1.79 to 1.83 Å, where Ge had 4 O at 1.75 to 1.78 Å. At a charge of +1, with five unpaired electrons and 46% of the atoms' spin on one Ni, it has 4 O at 1.75 to 1.78 Å, where Ge had 4 O at 1.75 to 1.78 Å.", "HSE06 often makes so wide a gap too narrow, by a few tenths of an eV or, in the widest, by over 2 eV, so levels may lie further from one edge or both than is given, and one just inside the true gap may be missed."]}, "run_times": {"this_property": ["Our DFT code, r²SCAN single point (18 atoms, 48 k-points): 15 s on 4 vCPUs (AMD EPYC).", "Our DFT code, HSE06 single point with band energies (18 atoms, 24 k-points, bands at 2 k-points): 78 s on 16 vCPUs (AMD EPYC).", "Our DFT code, r²SCAN single point with band energies (18 atoms, 75 k-points, bands at 4 k-points): 7 s on 16 vCPUs (AMD EPYC).", "Our DFT code, r²SCAN DFPT Γ-point phonons, permittivity and Born charges with their ground state (18 atoms, 48 k-points, further k-points of its own for the field's response): 52 s on 16 vCPUs (AMD EPYC).", "pydefect, finite-size charge corrections, 42 runs: 2 to 4 s each on 4 vCPUs, summing to 1.8 min.", "Its runs, timed or not, include those on the perfect crystal, and the semilocal search for the defect's structures."]}}